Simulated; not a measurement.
{"formula": "HfTi2Ni4As4", "space_group": "Pm", "property": "Seebeck coefficient against doping and temperature", "of": {"carriers": "electrons"}, "method": {"name": "Boltzmann equation at a constant relaxation time, on r²SCAN's bands with spin–orbit coupling", "program": "The DFT code and BoltzTraP2 26.3.1", "known_error": "In our tests on six undoped semimetals at 300 K, it had the wrong sign in four, and missed the measured coefficients by 9 to 177 μV/K. In later tests with the DFT code on ScAs and WSi₂, whose bands overlap by over 1 eV, it had the right signs, and missed their small coefficients by up to 7 μV/K. Our only test on a doped crystal whose bands overlap by over 0.1 eV in r²SCAN was Cu₃SbSe₄, which is really a semiconductor, and there it missed measured coefficients by up to 340 μV/K."}, "notes": ["BoltzTraP2 interpolated the bands from 647 k-points that symmetry leaves distinct, and misses further points near the edges by about 3 meV.", "Each mass is that of one parabolic band with as many electrons and the same conductivity or Seebeck coefficient. Those are of the electrons alone, and count the undoped crystal's own among them.", "The values without an axis are for grains of all orientations side by side. In so low a symmetry the axes are the conductivity's principal ones, which are found anew at each doping and temperature.", "While one sign of carrier conducts, the coefficient depends on how the relaxation time changes with energy, and not on its length. The second set of values has scattering in proportion to the density of states, which in doped crystals missed measurements by more, nearly always falling short, and sometimes had the wrong sign. Among undoped semimetals it had the measured sign in CoSi, NbP, NbAs, TaAs and ScAs, but on r²SCAN's bands not in Fe₂VAl.", "Doping only moves the Fermi level in the static crystal's bands, which is crude at 10²¹ per cm³. Phonon drag and polarons are left out, and whether the crystal can be so doped or so heated isn't calculated."], "caution": "Some of these results are doubtful; see the notes after them.", "values": {"net_doping_per_cm3": [1e+18, 1e+19, 1e+20, 1e+21], "seebeck_coefficient_microvolt_per_K": {"300 K": [-4, -4, -9, -42], "600 K": [-2, -3, -6, -36], "900 K": [-1, -1, -3, -22]}, "seebeck_coefficient_with_scattering_by_density_of_states_microvolt_per_K": {"300 K": [49, 49, 52, 54], "600 K": [49, 49, 51, 63], "900 K": [42, 42, 44, 54]}, "seebeck_coefficient_by_axis_microvolt_per_K": {"best conducting": {"300 K": [30, 30, 27, -63], "600 K": [44, 44, 42, 16], "900 K": [44, 44, 43, 30]}, "second": {"300 K": [-45, -46, -50, -3], "600 K": [-68, -68, -71, -78], "900 K": [-69, -69, -72, -79]}, "third": {"300 K": [-37, -38, -46, -74], "600 K": [-47, -48, -52, -78], "900 K": [-50, -50, -52, -68]}}, "conductivity_over_relaxation_time_1e18_per_ohm_m_s": {"300 K": [18, 18, 18, 22], "600 K": [22, 22, 22, 24], "900 K": [26, 26, 26, 26]}, "conductivity_over_relaxation_time_by_axis_1e18_per_ohm_m_s": {"best conducting": {"300 K": [29, 29, 28, 25], "600 K": [37, 37, 36, 32], "900 K": [44, 44, 44, 40]}, "second": {"300 K": [16, 16, 17, 25], "600 K": [18, 18, 18, 24], "900 K": [19, 19, 19, 23]}, "third": {"300 K": [9.5, 9.5, 9.8, 15], "600 K": [12, 12, 12, 16], "900 K": [14, 14, 14, 17]}}, "undoped_seebeck_coefficient_microvolt_per_K": {"300 K": -4, "600 K": -2, "900 K": -1}, "undoped_seebeck_coefficient_with_scattering_by_density_of_states_microvolt_per_K": {"300 K": 49, "600 K": 49, "900 K": 42}, "undoped_seebeck_coefficient_by_axis_microvolt_per_K": {"best conducting": {"300 K": 30, "600 K": 44, "900 K": 44}, "second": {"300 K": -45, "600 K": -68, "900 K": -69}, "third": {"300 K": -37, "600 K": -47, "900 K": -50}}, "undoped_conductivity_over_relaxation_time_1e18_per_ohm_m_s": {"300 K": 18, "600 K": 22, "900 K": 26}, "undoped_conductivity_over_relaxation_time_by_axis_1e18_per_ohm_m_s": {"best conducting": {"300 K": 29, "600 K": 37, "900 K": 44}, "second": {"300 K": 16, "600 K": 18, "900 K": 19}, "third": {"300 K": 9.4, "600 K": 12, "900 K": 14}}, "undoped_carriers_of_each_sign_per_cm3": {"300 K": 3.3e+20, "600 K": 5.8e+20, "900 K": 9.2e+20}, "fermi_level_above_the_conduction_band_bottom_eV": {"300 K": [0.1, 0.1, 0.11, 0.16], "600 K": [0.08, 0.08, 0.08, 0.13], "900 K": [0.05, 0.05, 0.06, 0.11]}, "conductivity_mass_in_electron_masses": {"300 K": [1.2, 1.2, 1.3, 1.9], "600 K": [2.0, 2.0, 2.1, 2.5], "900 K": [2.9, 2.9, 3.0, 3.3]}, "seebeck_mass_in_electron_masses": {"300 K": [2.0, 2.1, 2.2, 3.4], "600 K": [2.8, 2.8, 2.9, 3.2], "900 K": [3.0, 3.0, 3.0, 3.0]}, "highest_power_factor_over_relaxation_time_1e10_W_per_m_K2_s": {"300 K": 4.0, "600 K": 3.0, "900 K": 1.3}, "doping_at_that_power_factor_per_cm3": {"300 K": 1e+21, "600 K": 1e+21, "900 K": 1e+21}, "seebeck_coefficient_at_that_power_factor_microvolt_per_K": {"300 K": -42, "600 K": -36, "900 K": -22}, "overlap_of_these_bands_eV": 0.26}, "structure": {"cell": {"a": 6.206, "b": 3.721, "c": 7.096, "beta": 90.11}, "sites": [["Hf", "1a", 0, 0, 0], ["Ti", "1b", 0.0615, 0.5, 0.3761], ["Ti", "1b", 0.5503, 0.5, 0.5032], ["Ni", "1a", 0.3824, 0, 0.2493], ["Ni", "1a", 0.8954, 0, 0.629], ["Ni", "1b", 0.1505, 0.5, 0.7457], ["Ni", "1b", 0.6753, 0.5, 0.1292], ["As", "1a", 0.2786, 0, 0.5778], ["As", "1a", 0.7663, 0, 0.3195], ["As", "1b", 0.3021, 0.5, 0.0613], ["As", "1b", 0.7547, 0.5, 0.8048]], "relaxed_in": "r²SCAN", "starting_structure": "a calculated one from the Open Quantum Materials Database"}, "ground_state": {"method": "r²SCAN", "program": "dft", "energy_above_hull_meV_per_atom": 0, "magnetic_order": "none"}, "notes_on_the_results": {"notes": ["The undoped crystal's own electrons and holes change the coefficient by 10 μV/K or more up to 10²¹ per cm³ at 300 K, up to 10²¹ at 600 K and up to 10²¹ at 900 K, and the second set's often at heavier doping and lower temperature too. Those values hang on the overlap, and on giving electrons and holes the same relaxation time. r²SCAN can close a real gap. HSE06 gives these bands no gap.", "The bands have an overlap of 0.26 eV, against an overlap of 0.27 eV without spin–orbit coupling. A narrow gap or an overlap can change much with the method, and these results with it.", "Within 0.3 eV of their bottom, the conduction bands have minima at a point near k = (0.15, 0.01, −0.5) (2 valleys, in one spin–orbit branch), at the zone-boundary point k = (0, 0, 0.5) (one valley, in one spin–orbit branch, 0.02 eV higher), at a point near k = (0, 0.19, 0.5) (2 valleys, in one spin–orbit branch, 0.12 eV higher) and at the zone-boundary point k = (0, 0.5, 0.5) (one valley, 0.25 eV higher). Here k is in the reciprocal axes of the conventional cell. Valleys with a barrier of under 15 meV between them count as one. Where the coupling parts the spins, a valley that is named for a point may lie beside it.", "If the real crystal has a gap, even HSE06 may leave it too narrow or closed, since the structure was relaxed without one, which can move the bonds that set it.", "The undoped values hang on the overlap, and the coefficient above all on the assumption that electrons and holes have the same relaxation time. At 300, 600 and 900 K the two sets disagree even in its sign, so the bands alone don't settle it.", "The highest power factor is sought among the dopings of 10¹⁷ to 10²¹ per cm³ that give the coefficient the carriers' own sign, and leave the Fermi level within 0.5 eV of the overlap. At 300, 600 and 900 K it is still rising at one of those limits. At 300, 600 and 900 K its coefficient is under 100 μV/K in size, so the carriers' own conduction of heat would leave a poor thermoelectric."]}, "run_times": {"this_property": ["r²SCAN+SOC single point with band energies, 6 runs (11 atoms, 320 k-points): from 54 s (bands at 70 k-points) to 2.2 min (bands at 127 k-points) on 16 vCPUs, summing to 7.9 min.", "BoltzTraP2, band interpolation and Boltzmann transport (11 atoms, 26 bands, 647 irreducible k-points): 44 s on 4 vCPUs (Intel Xeon).", "BoltzTraP2, band interpolation and search for valleys (11 atoms, 26 bands, 647 irreducible k-points): 28 s on 4 vCPUs (Intel Xeon).", "Together these used 2.2 vCPU-hours."]}}